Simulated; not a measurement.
{"series": "Wet etching of GeF₃–GeH₃, with 3 further water molecules", "what_changes": "the etchant", "about": "These values are gathered from the members' own records, and the series may have further members that aren't given here. A pair of members is compared in the methods that have both. The methods disagree on it if two put it in opposite orders, each by more than any stated margin, and it's otherwise too close to tell if one is within that margin. Signs are counted likewise. A percentage is null where the mean size is within the margin. Agreement between methods doesn't show that they're right.", "quantities": [{"quantity": "the free-energy barrier at 25 °C, in kJ/mol, as the largest rise from the separate reactants, their complex or an intermediate", "methods_and_checks": ["Each cluster is a free molecule, whose name gives the bond that breaks after a dash, or as atoms 1 and 2 of its SMILES, and one step's rate isn't a film's etch rate. The functionals' values are def2-TZVPD single points by PySCF 2.15.1, in SMD water unless another continuum is named, on B3LYP-D4's structures, which a learned potential proposed, and with B3LYP-D4's vibrations. Any CCSD(T) is Psi4 1.11's DLPNO, with MP2's correction to the basis limit and ωB97M-V's solvation. The separate reactants are the cluster alone, and the etchant with its waters, each at 1 mol/L but for water, which is pure. Every method's barrier is along the path whose top is the lowest found by ωB97M-V, though it may start from a minimum beside that path, and every method's highest free energy is on that same path, which needn't be the lowest by the other methods. These calculations missed their check against measurements. ωB97M-V's barriers are 13 kJ/mol (17%) off on average for molecules in water, and order 49 of 53 clearly different pairs rightly, but its differences are about as far off as the measured ones are large. Against films' etch rates it's 27 kJ/mol (30%) off for Si, Ge and their compounds, and 44 (54%) too low for metals' oxides. It orders only 24 of 35 clear pairs of films rightly, and wrongly makes nitride faster than silica in dilute HF, and Ge slower than Si in H₂O₂.", {"for": ["OH⁻"], "about": "Water's own path also runs in such a bath, so a barrier above water's doesn't mean that this etchant slows the step."}, {"for": ["H₂O₂, as an oxidant", "HO₂⁻, as an oxidant", "peracetic acid, as an oxidant"], "about": "In our oxidations by peroxides, ωB97M-V is on average 14 kJ/mol (about 12% of the barrier) above CCSD(T) at 100 highest saddles whose O–O is over 1.7 Å, by up to 49, but on average level with it at 292 shorter ones. So a barrier with a long O–O is probably too high, and its choice between two mechanisms with unlike O–O lengths is unreliable."}, {"for": ["H₂O₂, as an oxidant", "HO₂⁻, as an oxidant", "peracetic acid, as an oxidant"], "about": "The products' complex is the lowest oxidised form that was found, which may lie further steps beyond the last saddle."}], "members": [{"member": "water", "note": "Associative.", "ωB97M-V": 189.7, "PBE0-D3(BJ)": 186.6, "r²SCAN-D4": 165.2, "LC-ωPBE-D3(BJ)": 198.1, "ωB97M-V in C-PCM": 195.4}, {"member": "OH⁻", "note": "Associative.", "ωB97M-V": 137.7, "PBE0-D3(BJ)": 134.0, "r²SCAN-D4": 125.2, "LC-ωPBE-D3(BJ)": 147.5, "ωB97M-V in C-PCM": 128.2}, {"member": "HF", "note": "Associative.", "ωB97M-V": 185.6, "PBE0-D3(BJ)": 185.2, "r²SCAN-D4": 154.5, "LC-ωPBE-D3(BJ)": 188.3, "ωB97M-V in C-PCM": 184.4}, {"member": "F⁻", "note": "Associative.", "ωB97M-V": 145.2, "PBE0-D3(BJ)": 138.3, "r²SCAN-D4": 128.0, "LC-ωPBE-D3(BJ)": 154.1, "ωB97M-V in C-PCM": 141.2}, {"member": "HF₂⁻", "note": "Associative. Its record lists a doubt.", "ωB97M-V": 138.8, "PBE0-D3(BJ)": 140.5, "r²SCAN-D4": 117.1, "LC-ωPBE-D3(BJ)": 156.6, "ωB97M-V in C-PCM": 127.0}, {"member": "H₂O₂, as an oxidant", "note": "Oxidation in several steps. Its record lists a doubt.", "ωB97M-V": 88.1, "PBE0-D3(BJ)": 82.8, "r²SCAN-D4": 57.4, "LC-ωPBE-D3(BJ)": 120.6, "ωB97M-V in C-PCM": 82.6}, {"member": "HO₂⁻, as an oxidant", "note": "Oxidation in several steps. Its record lists a doubt.", "ωB97M-V": 91.4, "PBE0-D3(BJ)": 85.1, "r²SCAN-D4": 80.9, "LC-ωPBE-D3(BJ)": 124.5, "ωB97M-V in C-PCM": 87.1}, {"member": "peracetic acid, as an oxidant", "note": "Oxidation in several steps. Its record lists a doubt.", "ωB97M-V": 78.0, "PBE0-D3(BJ)": 77.6, "LC-ωPBE-D3(BJ)": 113.9, "ωB97M-V in C-PCM": 79.1}]}, {"quantity": "the path's highest free energy above the separate reactants at 25 °C, in kJ/mol", "methods_and_checks": ["Each cluster is a free molecule, whose name gives the bond that breaks after a dash, or as atoms 1 and 2 of its SMILES, and one step's rate isn't a film's etch rate. The functionals' values are def2-TZVPD single points by PySCF 2.15.1, in SMD water unless another continuum is named, on B3LYP-D4's structures, which a learned potential proposed, and with B3LYP-D4's vibrations. Any CCSD(T) is Psi4 1.11's DLPNO, with MP2's correction to the basis limit and ωB97M-V's solvation. The separate reactants are the cluster alone, and the etchant with its waters, each at 1 mol/L but for water, which is pure. Every method's barrier is along the path whose top is the lowest found by ωB97M-V, though it may start from a minimum beside that path, and every method's highest free energy is on that same path, which needn't be the lowest by the other methods. These calculations missed their check against measurements. ωB97M-V's barriers are 13 kJ/mol (17%) off on average for molecules in water, and order 49 of 53 clearly different pairs rightly, but its differences are about as far off as the measured ones are large. Against films' etch rates it's 27 kJ/mol (30%) off for Si, Ge and their compounds, and 44 (54%) too low for metals' oxides. It orders only 24 of 35 clear pairs of films rightly, and wrongly makes nitride faster than silica in dilute HF, and Ge slower than Si in H₂O₂.", {"for": ["OH⁻"], "about": "Water's own path also runs in such a bath, so a barrier above water's doesn't mean that this etchant slows the step."}, {"for": ["H₂O₂, as an oxidant", "HO₂⁻, as an oxidant", "peracetic acid, as an oxidant"], "about": "In our oxidations by peroxides, ωB97M-V is on average 14 kJ/mol (about 12% of the barrier) above CCSD(T) at 100 highest saddles whose O–O is over 1.7 Å, by up to 49, but on average level with it at 292 shorter ones. So a barrier with a long O–O is probably too high, and its choice between two mechanisms with unlike O–O lengths is unreliable."}, {"for": ["H₂O₂, as an oxidant", "HO₂⁻, as an oxidant", "peracetic acid, as an oxidant"], "about": "The products' complex is the lowest oxidised form that was found, which may lie further steps beyond the last saddle."}], "members": [{"member": "water", "ωB97M-V": 189.7, "PBE0-D3(BJ)": 186.6, "r²SCAN-D4": 165.2, "LC-ωPBE-D3(BJ)": 198.1, "ωB97M-V in C-PCM": 195.4}, {"member": "OH⁻", "ωB97M-V": 75.2, "PBE0-D3(BJ)": 78.9, "r²SCAN-D4": 60.1, "LC-ωPBE-D3(BJ)": 90.1, "ωB97M-V in C-PCM": 48.6}, {"member": "HF", "ωB97M-V": 185.6, "PBE0-D3(BJ)": 185.2, "r²SCAN-D4": 154.5, "LC-ωPBE-D3(BJ)": 188.3, "ωB97M-V in C-PCM": 184.4}, {"member": "F⁻", "ωB97M-V": 135.7, "PBE0-D3(BJ)": 135.8, "r²SCAN-D4": 112.7, "LC-ωPBE-D3(BJ)": 150.6, "ωB97M-V in C-PCM": 116.0}, {"member": "HF₂⁻", "ωB97M-V": 138.8, "PBE0-D3(BJ)": 140.5, "r²SCAN-D4": 113.6, "LC-ωPBE-D3(BJ)": 156.6, "ωB97M-V in C-PCM": 121.8}, {"member": "H₂O₂, as an oxidant", "ωB97M-V": 88.1, "PBE0-D3(BJ)": 82.8, "r²SCAN-D4": 57.4, "LC-ωPBE-D3(BJ)": 120.6, "ωB97M-V in C-PCM": 82.6}, {"member": "HO₂⁻, as an oxidant", "ωB97M-V": 37.3, "PBE0-D3(BJ)": 44.0, "r²SCAN-D4": 32.4, "LC-ωPBE-D3(BJ)": 82.9, "ωB97M-V in C-PCM": 31.1}, {"member": "peracetic acid, as an oxidant", "ωB97M-V": 78.0, "PBE0-D3(BJ)": 77.6, "LC-ωPBE-D3(BJ)": 113.9, "ωB97M-V in C-PCM": 79.1}]}, {"quantity": "the free energy of the whole reaction with the neutral reagent, between separate molecules with no explicit water at 25 °C, in kJ/mol", "methods_and_checks": ["Each cluster is a free molecule, whose name gives the bond that breaks after a dash, or as atoms 1 and 2 of its SMILES, and one step's rate isn't a film's etch rate. The functionals' values are def2-TZVPD single points by PySCF 2.15.1, in SMD water unless another continuum is named, on B3LYP-D4's structures, which a learned potential proposed, and with B3LYP-D4's vibrations. Any CCSD(T) is Psi4 1.11's DLPNO, with MP2's correction to the basis limit and ωB97M-V's solvation. The separate reactants are the cluster alone, and the etchant with its waters, each at 1 mol/L but for water, which is pure.", "Against eight measured equilibria, ωB97M-V's net reactions are 28 kJ/mol (109%) too favourable for the four in which HF replaces a borate's OH, and 6 (47%) off on average for the rest.", {"for": ["HF"], "about": "Against the NBS tables (Wagman et al., J. Phys. Chem. Ref. Data 11, Suppl. 2, 1982), ωB97M-V in SMD hydrates a lone HF 14 kJ/mol (43%) too weakly, and a water 4 kJ/mol (16%) too strongly, which by itself makes the side with HF too high."}], "members": [{"member": "water", "ωB97M-V": 29.9, "PBE0-D3(BJ)": 35.8, "r²SCAN-D4": 23.6, "LC-ωPBE-D3(BJ)": 27.6, "CCSD(T)": 28.1, "ωB97M-V in C-PCM": 16.8}, {"member": "HF", "ωB97M-V": 34.7, "PBE0-D3(BJ)": 41.8, "r²SCAN-D4": 25.8, "LC-ωPBE-D3(BJ)": 32.8, "CCSD(T)": 35.5, "ωB97M-V in C-PCM": 25.0}, {"member": "H₂O₂, as an oxidant", "ωB97M-V": -328.0, "PBE0-D3(BJ)": -316.1, "r²SCAN-D4": -327.2, "LC-ωPBE-D3(BJ)": -331.6, "CCSD(T)": -340.9, "ωB97M-V in C-PCM": -334.5}, {"member": "peracetic acid, as an oxidant", "ωB97M-V": -331.4, "PBE0-D3(BJ)": -317.1, "r²SCAN-D4": -321.0, "LC-ωPBE-D3(BJ)": -336.0, "CCSD(T)": -341.5, "ωB97M-V in C-PCM": -336.0}], "agreement": {"margin": 4.0, "all methods": {"on_each_member's_sign": {"agree": 4, "disagree": 0}, "on_each_pair's_order": {"agree": 4, "disagree": 1, "too_close_to_tell": 1}}, "PBE0-D3(BJ) against ωB97M-V": {"on_each_member's_sign": {"agree": 4, "disagree": 0}, "on_each_pair's_order": {"agree": 5, "disagree": 0, "too_close_to_tell": 1}, "mean_difference": 9.8, "mean_absolute_difference_as_percent_of_the_mean_size": 5.4, "mean_absolute_difference_in_changes_between_members_as_percent_of_their_mean_size": 2.1}, "r²SCAN-D4 against ωB97M-V": {"on_each_member's_sign": {"agree": 4, "disagree": 0}, "on_each_pair's_order": {"agree": 4, "disagree": 0, "too_close_to_tell": 2}, "mean_difference": -1.0, "mean_absolute_difference_as_percent_of_the_mean_size": 3.6, "mean_absolute_difference_in_changes_between_members_as_percent_of_their_mean_size": 4.5}, "LC-ωPBE-D3(BJ) against ωB97M-V": {"on_each_member's_sign": {"agree": 4, "disagree": 0}, "on_each_pair's_order": {"agree": 5, "disagree": 0, "too_close_to_tell": 1}, "mean_difference": -3.1, "mean_absolute_difference_as_percent_of_the_mean_size": 1.7, "mean_absolute_difference_in_changes_between_members_as_percent_of_their_mean_size": 0.6}, "CCSD(T) against ωB97M-V": {"on_each_member's_sign": {"agree": 4, "disagree": 0}, "on_each_pair's_order": {"agree": 5, "disagree": 0, "too_close_to_tell": 1}, "mean_difference": -6.0, "mean_absolute_difference_as_percent_of_the_mean_size": 3.5, "mean_absolute_difference_in_changes_between_members_as_percent_of_their_mean_size": 3.4}, "ωB97M-V in C-PCM against ωB97M-V": {"on_each_member's_sign": {"agree": 4, "disagree": 0}, "on_each_pair's_order": {"agree": 5, "disagree": 0, "too_close_to_tell": 1}, "mean_difference": -8.48, "mean_absolute_difference_as_percent_of_the_mean_size": 4.7, "mean_absolute_difference_in_changes_between_members_as_percent_of_their_mean_size": 2.0}}}]}